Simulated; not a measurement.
{"formula": "Rb2NiPd2O6", "space_group": "C2/m", "property": "refractive index and optical absorption", "method": {"name": "r²SCAN+U by independent particles, moved to HSE06's gap, without excitons, local fields, phonons or spin–orbit coupling", "program": "dft", "known_error": "We have no test on magnets, and in our tests on 54 other crystals with direct gaps over 1.2 eV, it missed the refractive index measured below the gap by 3% on average."}, "notes": ["In a magnet one shift for all transitions is crude, and those within an ion's own shell, which colour many such crystals, are missing.", "The onsets share the error of HSE06's gap. In our tests on 44 magnetic insulators of 3d metals, HSE06 missed the measured gap, mostly an edge of absorption, by 0.7 eV on average, and was usually too wide.", "The remaining notes are on the crystal's structure and ground state.", "In our tests on oxides of divalent Mn or Ni, the gap in r²SCAN with a U was mostly too narrow, by up to 1.8 eV.", "r²SCAN+U can choose the wrong magnetic order, or give one to a crystal that really has none."], "values": {"refractive_index_at_long_wavelengths": 2.32, "electronic_permittivity": 5.37, "refractive_index_at_589_nm": 2.48, "refractive_index_at_589_nm_by_polarisation": {"perpendicular to the ab plane": 2.18, "along a": 2.62, "along b": 2.63}, "birefringence_at_long_wavelengths": 0.357, "birefringence_at_589_nm": 0.449, "abbe_number": 9.1, "onset_of_direct_absorption_at_1_per_μm_eV": 2.8, "onset_above_band_gap_eV": 0.04, "onset_of_direct_absorption_at_10_per_μm_eV": 3.31, "direct_absorption_at_589_nm_per_μm": 0, "efficiency_of_an_ideal_solar_cell_0.5_μm_thick_by_direct_absorption_percent": 6.7}, "structure": {"cell": {"a": 5.348, "b": 9.28, "c": 6.556, "beta": 104.87}, "sites": [["Rb", "4g", 0, 0.1652, 0], ["Ni", "2c", 0, 0, 0.5], ["Pd", "4h", 0, 0.3339, 0.5], ["O", "4i", 0.2924, 0, 0.3396], ["O", "8j", 0.2205, 0.1706, 0.6583]], "relaxed_in": "r²SCAN+U (U = 2.4 eV on Ni)", "starting_structure": "a guess, made by putting other elements into another crystal's structure, and relaxing or resizing it with learned potentials"}, "ground_state": {"method": "r²SCAN+U", "program": "dft", "energy_above_hull_meV_per_atom": 0, "magnetic_order": "antiferromagnetic"}, "notes_on_the_results": {"notes": ["Every transition is moved up by 1.17 eV, which makes the least direct gap 2.76 eV, as in HSE06. That is also its band gap, to within 0.02 eV.", "The transition across r²SCAN+U's least direct gap is weak: its Kane energy 2|p|²/m is 0.04 eV, as a mean over polarisations. The first transition at that point whose mean Kane energy is 1 eV or more lies 2.04 eV higher.", "Some polarisation reaches 1 per μm at 2.77 eV, and at 2.93 eV all of them do, a spread of 0.15 eV. The first polarisation lies at 43° from a and the last at 3° from c, 86° apart.", "Up to 10 eV, the mean ε₂, smoothed by 0.1 eV, has peaks of 5.3 at 3.9 eV, 9.4 at 4.9 eV, 4.0 at 7.1 eV and 1.6 at 8.4 eV.", "Sunlight (AM1.5G) offers 3.5 mA/cm² above the band gap of 2.75 eV, of which a film 500 nm thick on a mirror, with no reflection at its front, absorbs 3.0. With only the radiative loss of a perfect absorber with that gap, a film's efficiency would be 6.7%."]}, "run_times": {"this_property": ["HSE06 single point with band energies (22 atoms, 24 k-points, bands at 7 k-points, spin-polarised): 29 s on 16 vCPUs (AMD EPYC).", "r²SCAN+U single point with independent-particle optics (22 atoms, 120 k-points, 60-point k-mesh for the optics, 205 bands, k·p interpolation between the k-points, spin-polarised): 54 s on 16 vCPUs (AMD EPYC).", "r²SCAN+U single point with independent-particle optics (22 atoms, 120 k-points, 1 k-point for the optics, 62 empty bands, spin-polarised): 53 s on 16 vCPUs (Intel Xeon).", "Together these used 36 vCPU-minutes."]}}